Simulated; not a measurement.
{"formula": "ZnGeAsP", "space_group": "Cc", "property": "phonon spectrum", "method": {"name": "harmonic phonons by finite displacements in r²SCAN", "program": "The DFT code for the forces and phonopy 4.13 for the dynamical matrices, with our own scripts for the force constants, their interpolation and the sums", "known_error": "In our tests of r²SCAN on insulators without moments, the highest optical frequency at Γ, without any longitudinal shift, was typically 1.3% from the measured one (91 crystals) and the entropy at 298 K 1.2% (62), with nine in ten within about 6 and 4%, but one soft polar mode was 30% too low. Those tests had phonopy's usual interpolation, and not this one, which hasn't been tested against measurement. It's least sure for the softest sound waves, which it can make too stiff or too soft, and so for the displacements, above all in layers, chains or molecules."}, "notes": ["The force constants are from frozen waves at 6 distinct wavevectors, on a superlattice that is at least 11 Å across.", "The LO–TO splitting is from Born charges and ε∞ found by perturbation theory with r²SCAN.", "The optical frequencies at Γ are without the shift of the longitudinal modes.", "The sums over the modes are given whether or not the crystal survives to each temperature, and leave out anharmonicity and thermal expansion.", "An instability between the calculated wavevectors could be missed, as could a weak one to a uniform strain.", "The Debye temperature is that of a Debye spectrum with the same mean frequency, and can lie far from the usual one, which rests on the sound waves.", "Wavevectors q are in the reciprocal axes of the conventional cell. After ≡ comes the shortest equivalent one.", "The remaining notes are on the crystal's structure and ground state.", "The gap in r²SCAN is typically 20 to 30% too narrow, by our tests."], "values": {"has_imaginary_modes": false, "highest_frequency_cm-1": 385, "optical_frequencies_at_gamma_cm-1": [86, 86, 114, 115, 126, 128, 192, 192, 221, 232, 234, 237, 243, 267, 272, 325, 335, 341, 358, 366, 375], "highest_longitudinal_frequency_at_gamma_cm-1": 385, "frequencies_at_zone_boundary_cm-1": {"q = (1, 0, 0) ≡ (0, 1, 0)": [66, 70, 70, 72, 82, 84, 114, 120, 169, 174, 202, 211, 224, 233, 251, 254, 269, 274, 322, 334, 355, 358, 366, 375], "q = (1, 0, 1/2)": [68, 68, 71, 71, 83, 83, 117, 117, 172, 172, 208, 208, 229, 229, 251, 251, 270, 270, 332, 332, 355, 355, 370, 370], "q = (1/2, 1/2, 1/2)": [73, 80, 91, 95, 97, 109, 123, 127, 146, 157, 185, 191, 222, 226, 244, 250, 269, 273, 323, 333, 356, 365, 370, 374], "q = (0, 0, 1/2)": [75, 75, 78, 78, 91, 91, 97, 97, 149, 149, 211, 211, 233, 233, 258, 258, 271, 271, 334, 334, 356, 356, 372, 372], "q = (1/2, 1/2, 0)": [76, 80, 91, 94, 99, 105, 126, 127, 144, 152, 185, 192, 223, 232, 242, 256, 265, 269, 327, 331, 351, 362, 370, 376]}, "dispersion_cm-1": {"(ζ, 0, 0)": {"ζ = 0": [0, 0, 0, 86, 86, 113, 115, 126, 128, 192, 193, 221, 233, 234, 237, 243, 267, 276, 325, 336, 355, 358, 366, 376], "ζ = 1/4*": [36, 38, 70, 85, 93, 104, 108, 125, 126, 191, 193, 215, 226, 231, 244, 248, 267, 274, 327, 334, 354, 359, 366, 376], "ζ = 1/2*": [60, 61, 82, 88, 91, 108, 119, 120, 134, 185, 189, 200, 225, 231, 249, 254, 269, 269, 329, 330, 355, 361, 365, 375], "ζ = 3/4*": [68, 69, 77, 85, 88, 92, 106, 115, 174, 180, 185, 206, 223, 232, 249, 256, 268, 273, 324, 333, 355, 359, 366, 375], "ζ = 1": [66, 70, 70, 72, 82, 84, 114, 120, 169, 174, 202, 211, 224, 233, 251, 254, 269, 274, 322, 334, 355, 358, 366, 375]}, "(0, ζ, 0)": {"ζ = 0": [0, 0, 0, 86, 86, 113, 115, 126, 128, 192, 194, 222, 232, 234, 237, 243, 269, 272, 330, 335, 341, 359, 375, 376], "ζ = 1/4*": [28, 36, 55, 85, 93, 104, 116, 124, 130, 189, 192, 222, 228, 233, 238, 242, 269, 272, 328, 335, 344, 359, 374, 376], "ζ = 1/2*": [52, 67, 81, 88, 95, 103, 113, 117, 129, 189, 192, 215, 220, 233, 240, 246, 270, 273, 324, 334, 348, 359, 373, 375], "ζ = 3/4*": [69, 72, 77, 84, 87, 91, 100, 129, 144, 189, 199, 209, 221, 233, 247, 251, 270, 274, 323, 334, 352, 359, 369, 375], "ζ = 1": [66, 70, 70, 72, 82, 84, 114, 120, 169, 174, 202, 211, 224, 233, 251, 254, 269, 274, 322, 334, 355, 358, 366, 375]}, "(0, 0, ζ)": {"ζ = 0": [0, 0, 0, 86, 86, 114, 115, 126, 128, 192, 192, 221, 233, 234, 240, 243, 267, 274, 325, 339, 346, 358, 366, 380], "ζ = 1/8*": [25, 25, 39, 85, 86, 111, 112, 121, 123, 196, 196, 219, 226, 235, 240, 249, 267, 274, 326, 340, 346, 359, 366, 379], "ζ = 1/4*": [47, 47, 74, 84, 85, 104, 104, 111, 113, 201, 204, 205, 227, 237, 243, 255, 268, 273, 327, 340, 348, 360, 366, 378], "ζ = 3/8*": [65, 65, 80, 81, 94, 95, 98, 102, 120, 177, 209, 209, 230, 235, 252, 259, 270, 272, 330, 337, 351, 359, 368, 375], "ζ = 1/2": [75, 75, 78, 78, 91, 91, 97, 97, 149, 149, 211, 211, 233, 233, 258, 258, 271, 271, 334, 334, 356, 356, 372, 372]}}, "density_of_states": {"bin_width_cm-1": 20, "percent_of_modes": [0, 0, 1, 8, 13, 9, 5, 1, 3, 8, 3, 8, 8, 8, 0, 0, 8, 5, 11, 0]}, "mean_frequency_cm-1": 210, "mean_frequency_by_element_cm-1": {"Zn": 154, "Ge": 195, "As": 185, "P": 308}, "debye_temperature_of_the_mean_frequency_K": 404, "widest_gap_cm-1": 46, "branch_groups": [{"branches": 18, "range_cm-1": [0, 276], "kinetic_energy_percent": {"As": 33, "Zn": 31, "Ge": 29}}, {"branches": 6, "range_cm-1": [322, 385], "kinetic_energy_percent": {"P": 80, "Ge": 13}}], "zero_point_energy_meV_per_atom": 39.1, "vibrational_free_energy_meV_per_atom": {"50 K": 39, "100 K": 36, "200 K": 20, "298 K": -6, "600 K": -127, "1000 K": -346}, "vibrational_entropy_J_per_K_mol_atoms": {"50 K": 2.9, "100 K": 9.3, "200 K": 21.0, "298 K": 29.5, "600 K": 46.0, "1000 K": 58.6}, "isochoric_heat_capacity_J_per_K_mol_atoms": {"50 K": 5.9, "100 K": 13.1, "200 K": 20.2, "298 K": 22.5, "600 K": 24.3, "1000 K": 24.7}, "isochoric_specific_heat_at_298_K_J_per_g_K": 0.37, "mean_on_site_force_constant_N_per_m": {"Zn": 113, "Ge": 201, "As": 178, "P": 189}, "rms_displacement_along_one_axis_at_298_K_Å": {"Zn": 0.098, "Ge": 0.082, "As": 0.083, "P": 0.083}, "rms_displacement_along_one_axis_at_0_K_Å": {"Zn": 0.046, "Ge": 0.04, "As": 0.04, "P": 0.047}, "rms_displacement_by_axis_at_298_K_Å": {"Zn": {"a": 0.098, "b": 0.098, "c": 0.1}, "Ge": {"a": 0.082, "b": 0.083, "c": 0.08}, "As": {"a": 0.082, "b": 0.082, "c": 0.085}, "P": {"a": 0.083, "b": 0.083, "c": 0.081}}}, "structure": {"cell": {"a": 7.87, "b": 7.863, "c": 6.72, "beta": 125.5}, "sites": [["Zn", "4a", 0, 0.1345, 0], ["Ge", "4a", 0.0136, 0.3798, 0.5001], ["As", "4a", 0.1341, 0.1245, 0.7501], ["P", "4a", 0.1317, 0.3781, 0.2505]], "relaxed_in": "r²SCAN", "starting_structure": "a calculated one from the Open Quantum Materials Database"}, "ground_state": {"method": "r²SCAN", "program": "dft", "energy_above_hull_meV_per_atom": 3, "magnetic_order": "none"}, "notes_on_the_results": {"notes": ["For the interpolation, each force constant, apart from the dipoles' part, which is summed by Ewald's method, is shared among its pair's periodic images, with weights that fall as the seventh power of their distance, and the shares are then adjusted to meet Born and Huang's conditions of rotational invariance and zero stress. That leaves the modes at the superlattice's own wavevectors as they were calculated.", "The zone's boundary is listed only where a wave doubles the cell. The softest mode there has 46% of its kinetic energy on Zn, 36% on As and 13% on Ge. Zn moves furthest.", "The dispersion's lines are in the reciprocal axes of the conventional cell, and run from Γ up to the wave that doubles the primitive cell. A point with * is interpolated, which is least sure for the lowest branches, and can make a real mode imaginary, or an imaginary one real. At ζ = 0 the longitudinal modes have their shift for that direction."]}, "run_times": {"this_property": ["r²SCAN single point, 25 runs (8 atoms, 128 k-points): 13 to 25 s each on 4 vCPUs (AMD EPYC), summing to 7.9 min.", "r²SCAN single point, 86 runs (16 atoms, 64 k-points): 11 to 21 s each on 16 vCPUs (AMD EPYC), summing to 21 min.", "r²SCAN DFPT permittivity and Born charges with their ground state (8 atoms, 128 k-points, 432-point k-mesh for the density and further k-points of its own for the field's response): 69 s on 16 vCPUs (AMD EPYC).", "phonopy, phonon spectrum and thermal properties from given force constants (8 atoms): 2 s on 4 vCPUs (Intel Xeon).", "phonopy, phonon spectrum and thermal properties from given force constants (8 atoms): 11 s on 1 vCPU (Intel Xeon).", "phonopy, phonon density of states from given force constants (8 atoms): 4 s on 1 vCPU (Intel Xeon).", "phonopy, phonon dispersion from given force constants (8 atoms): 1 s on 1 vCPU (Intel Xeon).", "Together these used 6.5 vCPU-hours."]}}